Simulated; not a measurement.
{"formula": "KLi6IrO6", "space_group": "R-3m", "property": "orbital make-up of the electronic states", "method": {"name": "r²SCAN, with Löwdin's projections of the states", "program": "our DFT code", "known_error": "In our tests on 61 crystals, our DFT code and VASP agreed within 0.05 eV on a centre and 1 point on a share nine times in ten, but another choice of orbitals often changes a share by 10 to 60% of itself, and typically moves a centre by 0.1 eV, or by 0.3 for an early metal's d and 0.7 for a metal's p."}, "notes": ["Our DFT code projects the states on free atoms' orbitals, made orthogonal by Löwdin's method, and our own script averages over energy, so counts and shares are approximate.", "A shell's centre is the mean energy of the middle 80% of its filled states, over all its element's atoms, and its marks are the means around their 10% and 90% points. Its count includes its share of the bonds, so a formally empty shell has one too.", "What a shell has below the lowest energy that is counted, as in the 2s bands of N, O and F, is left out, so its count can be short.", "Energies are from the valence-band top, and states are counted down to −12 eV, or −17 for K 3p. A shell may have gaps between its marks, so its centre is a mean and needn't be a level. Weight in a distant band can pull a mark far out, and the centre too.", "The shares of the highest filled and the lowest empty state are means over any states that are degenerate with them. Those within 0.3 eV can differ, since a flatter band nearby can outweigh that state.", "The rest of the states lies in shells that aren't named, such as most elements' outer s, or in no orbital, as between the atoms. Most metals' empty p shells aren't projected on, so their neighbours' counts and shares take in part of that weight.", "These states are calculated without spin–orbit coupling, which would split Ir 5d.", "The remaining notes are on the crystal's structure and ground state.", "The magnetic orders were compared without spin–orbit coupling, which is strong on Ir, and can change which is lowest.", "r²SCAN can choose the wrong magnetic order, or give one to a crystal that really has none."], "caution": "The crystal's structure or ground state is in some doubt; see the notes after the results.", "structure": {"cell": {"a": 8.161, "c": 7.107}, "sites": [["K", "3a", 0, 0, 0], ["Li", "18g", 0.3393, 0, 0.5], ["Ir", "3b", 0, 0, 0.5], ["O", "18h", 0.1177, 0.8823, 0.6565]], "relaxed_in": "r²SCAN", "starting_structure": "a calculated one from the Materials Project"}, "values": {"filled_shells": {"K 3p": {"electrons_per_atom": 5.9, "centre_eV": -14.18, "lower_mark_eV": -14.3, "upper_mark_eV": -14.0}, "Ir 5d": {"electrons_per_atom": 6.4, "centre_eV": -4.46, "lower_mark_eV": -6.5, "upper_mark_eV": -0.4}, "O 2p": {"electrons_per_atom": 5.2, "centre_eV": -3.36, "lower_mark_eV": -5.9, "upper_mark_eV": -1.7}}, "shares_within_0.3_eV_of_the_valence_band_top_percent": {"Ir 5d": 53, "O 2p": 42, "the rest": 5}, "shares_within_0.3_eV_of_the_conduction_band_bottom_percent": {"Ir 5d": 58, "O 2p": 38, "the rest": 4}, "shares_of_the_highest_filled_state_percent": {"Ir 5d": 51, "O 2p": 46, "the rest": 3}, "shares_of_the_lowest_empty_state_percent": {"Ir 5d": 59, "O 2p": 36, "the rest": 4}}, "ground_state": {"method": "r²SCAN", "program": "our DFT code", "energy_above_hull_meV_per_atom": 0, "magnetic_order": "antiferromagnetic"}, "notes_on_the_results": {"notes": ["The highest energy at which K 3p holds most of the states is −13.98 eV, and the next band begins 6.95 eV above that.", "The remaining notes are on the crystal's structure and ground state.", "A distortion to a lower symmetry strains the crystal by up to 1.4% and shifts atoms by up to 0.03 Å, which is averaged out in the structure that is given.", "Without a U, the gap in r²SCAN of a compound with moments on an open d shell can be several times too narrow.", "By the formula's charges, its Ir has four 5d electrons, and in an octahedron spin–orbit coupling usually leaves such an ion with no moment (J = 0). So the real crystal may well have no moments on Ir, and no order of them. In our tests K₂OsBr₆ and Ba₂YIrO₆ kept their moments even with the coupling, though both are really non-magnetic (Warzanowski et al., doi:10.1103/PhysRevB.108.125120, 2023; and Hammerath et al., arXiv:1707.06027, 2017)."]}, "run_times": {"this_property": ["Our DFT code, r²SCAN single point with density of states (28 atoms, 120 k-points, 693-point k-mesh for the density of states, spin-polarised): 43 s on 16 vCPUs (AMD EPYC)."]}}